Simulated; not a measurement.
{"formula": "(Cl2)(AsF6)", "space_group": "C2/m", "property": "band gap", "method": {"name": "HSE06, without phonons or spin–orbit coupling, but for the values that name the coupling", "program": "dft", "known_error": ""}, "notes": ["Coordinates of k are in the reciprocal axes of the conventional cell."], "structure": {"cell": {"a": 10.859, "b": 9.437, "c": 5.411, "beta": 103.29}, "sites": [["As", "4i", 0.192, 0, 0.3944], ["Cl", "8j", 0.0773, 0.3589, 0.9413], ["F", "4i", 0.0346, 0, 0.2497], ["F", "4i", 0.3557, 0, 0.5231], ["F", "8j", 0.173, 0.1329, 0.5988], ["F", "8j", 0.2195, 0.1276, 0.1713]], "relaxed_in": "r²SCAN+rVV10", "starting_structure": "a guess, made by putting other elements into another crystal's structure, and relaxing or resizing it with learned potentials"}, "values": {"band_gap_eV": 1.59, "gap_type": "indirect", "valence_top_at": "zone-boundary point k = (0, 0, 0.5)", "conduction_bottom_at": "zone-boundary point k = (1, 0, 0)", "least_direct_gap_eV": 1.65, "least_direct_gap_at": "zone-boundary point k = (1, 0, −0.5)", "band_gap_with_spin_orbit_eV": 1.59}, "ground_state": {"method": "r²SCAN+rVV10", "program": "dft", "energy_above_hull_meV_per_atom": 9, "band_gap_eV": 0.6, "magnetic_order": "none"}, "notes_on_the_results": {"notes": ["Spin–orbit coupling doesn't change the gap in r²SCAN on this structure, and so is taken not to change HSE06's."]}, "run_times": {"this_property": ["HSE06 single point with band energies (18 atoms, 60 k-points, bands at 6 k-points): 29 s on 16 vCPUs (Intel Xeon).", "r²SCAN single point (18 atoms, 40 k-points): 13 s on 4 vCPUs (Intel Xeon).", "r²SCAN single point (18 atoms, 144 k-points): 9 s on 16 vCPUs (AMD EPYC).", "r²SCAN single point with band energies, 2 runs (18 atoms, 90 k-points): 16 s (bands at 151 k-points) and 20 s (bands at 47 k-points) on 16 vCPUs (Intel Xeon).", "r²SCAN+SOC single point with band energies (18 atoms, 60 k-points, with a search for the band edges over many further k-points): 42 s on 16 vCPUs (Intel Xeon).", "Together these used 32 vCPU-minutes.", "Of these, the runs added for a study of the band edges with spin–orbit coupling (methods run: r²SCAN, r²SCAN+SOC) used 24 vCPU-minutes.", "A calculation may also rest on runs that weren't added for it."]}}